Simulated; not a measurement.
{"material": "amorphous In₇₉Sn₁₁Al₁₀ oxide", "family": "amorphous oxide semiconductors", "design": {"base": "In", "second": "Sn", "second_percent": 11, "third": "Al", "third_percent": 10, "fourth": null, "fourth_percent": 0}, "nominal_atomic_percent": {"Al": 3.91, "In": 30.92, "O": 60.86, "Sn": 4.31}, "method": "One cell of this glass, which learned potentials quenched from the melt and DFT then relaxed. One cell's values scatter about the glass's. Springs kept the hot anions from pairing. So fast a quench leaves more disorder than a real glass has, and the composition may really crystallise or unmix. VASP then calculated the cells in r²SCAN+rVV10 at one k-point, without spin. A cell counts as relaxed if no force is over 0.15 eV/Å. A learned potential proposes how the ions follow a strain or a field, and directions in which it slides are pinned. That can leave one cell's modulus a fifth too high. The moduli are Voigt's averages, an upper bound. Neighbours are counted within 1.32 times the cation's usual distance to its three nearest anions, and their means are over the cations. The mean bond length averages each kind of bond's median. The formation energy is from the elements' crystals and molecules, whose runs had their own cutoff and k-meshes, with no correction. The electrons' responses are plain r²SCAN's. The spectrum is of independent electrons on a finer mesh, with the empty bands raised by HSE06's shift. Tauc's line is fitted where α is 30,000 to 200,000 per cm, and no gap is given where it ends well below the cells' lowest transitions. The index is at 633 nm, from ε∞ in a finite field, with that spectrum's dispersion.", "check_against_measurements": {"summary": "Against measurements on dense films and bulk glasses of oxides and oxynitrides, this method's mean error, and its root-mean-square error in a change, were: density 1% low and 5% (45 cases); Young's modulus 18% low and 21% (29 cases); index 1% high and 3% (34 cases); dielectric constant κ 3% low and 37% (76 cases); Tauc gap 13% low and 23% (31 cases, and 1 with no value). Over amorphous materials of all sorts, they were 1% high and 2% for 50 bond lengths, and 1% high and 13% for 53 coordination numbers. No formation energy or thermal conductivity was compared.", "properties": {"density": {"bar": "met", "least_change_taken_as_resolved": "12%"}, "Young's modulus": {"bar": "missed, with an error in a change of 21% (23% among films), against a bar of 11% and 64% for predicting no change", "least_change_taken_as_resolved": "26%"}, "refractive index": {"bar": "missed, with an error in a change of 4.1% among films, against a bar of 3.5% and 19% for predicting no change", "least_change_taken_as_resolved": "7%"}, "dielectric constant κ": {"bar": "missed, with an error in a change of 37% (45% among films), against a bar of 15% and 90% for predicting no change", "least_change_taken_as_resolved": "57%"}, "mean bond length": {"bar": "missed, with an error in a change of 2.7% among films, against a bar of 2% and 22% for predicting no change", "least_change_taken_as_resolved": "4%"}, "mean coordination number": {"bar": "missed, with an error in a change of 13% (15% among films), against a bar of 10% and 69% for predicting no change", "least_change_taken_as_resolved": "17%"}}}, "atoms_in_the_cell": {"Al": 4, "In": 30, "O": 59, "Sn": 4}, "density_g_per_cm3": 6.384, "youngs_modulus_gpa": 111.522, "mean_coordination": 5.526, "mean_bond_length_angstrom": 2.117, "formation_energy_ev_per_atom": -1.909, "bulk_modulus_gpa": 110.408, "shear_modulus_gpa": 41.874, "failures": [], "structure_from_the_learned_potential": {"cubic_cell_side_angstrom": 10.926, "positions_angstrom": {"Al": [[3.409, 8.949, 5.057], [4.656, 2.339, 7.664], [4.139, 7.128, 7.78], [6.313, 10.792, 8.947]], "In": [[9.058, 1.692, 9.59], [6.624, 6.794, 1.136], [10.588, 1.503, 1.721], [1.047, 8.882, 2.725], [2.861, 1.19, 1.733], [8.302, 4.085, 0.376], [9.705, 10.041, 7.912], [7.903, 5.451, 5.049], [10.04, 4.945, 8.23], [4.109, 1.266, 4.728], [8.42, 8.665, 4.614], [0.391, 9.985, 10.791], [2.157, 4.393, 7.584], [7.646, 1.353, 3.36], [10.477, 6.12, 2.423], [10.069, 3.005, 5.066], [0.238, 10.793, 4.964], [0.287, 6.224, 5.466], [4.864, 4.836, 5.395], [7.336, 1.205, 6.326], [9.471, 7.219, 10.425], [4.431, 4.298, 10.55], [5.404, 9.327, 2.915], [0.977, 4.085, 10.824], [5.846, 0.942, 0.708], [1.614, 8.441, 8.185], [1.105, 1.328, 7.847], [5.445, 3.705, 2.514], [3.253, 6.591, 2.338], [8.525, 9.384, 1.544]], "O": [[5.489, 1.784, 3.304], [1.448, 2.676, 1.42], [0.493, 3.38, 8.483], [10.645, 4.066, 3.297], [4.997, 8.074, 1.147], [10.12, 9.515, 3.684], [3.338, 7.596, 9.277], [4.395, 2.512, 0.803], [1.183, 6.956, 3.695], [4.064, 7.846, 3.836], [2.347, 8.182, 1.213], [7.443, 9.664, 8.229], [6.671, 4.752, 6.596], [0.444, 1.66, 5.901], [0.755, 10.137, 7.05], [6.549, 5.163, 10.516], [5.073, 10.292, 10.015], [10.443, 5.452, 10.248], [1.545, 5.26, 1.735], [6.283, 5.069, 3.85], [7.265, 8.206, 2.839], [1.411, 4.362, 5.42], [2.441, 1.931, 3.696], [9.445, 6.653, 4.247], [4.776, 2.773, 5.957], [10.385, 8.12, 1.298], [7.151, 1.004, 10.002], [1.147, 10.831, 1.673], [7.754, 8.2, 10.898], [7.224, 2.753, 1.591], [8.953, 1.054, 7.562], [5.707, 0.905, 7.621], [2.624, 4.619, 9.708], [9.981, 2.844, 0.224], [6.952, 10.73, 2.062], [8.599, 5.833, 1.415], [4.795, 5.41, 1.381], [10.819, 0.569, 9.33], [7.633, 10.697, 4.879], [7.944, 2.724, 5.007], [8.368, 3.717, 9.071], [2.197, 9.926, 9.778], [3.329, 8.319, 6.706], [4.171, 10.578, 1.526], [8.415, 6.386, 8.517], [5.835, 6.938, 8.243], [9.841, 1.357, 3.594], [4.633, 10.23, 4.789], [10.591, 8.627, 9.295], [6.984, 7.399, 5.606], [9.255, 8.481, 6.604], [1.973, 9.766, 4.415], [3.781, 5.574, 6.998], [2.932, 2.25, 7.835], [9.638, 4.781, 6.179], [3.614, 4.623, 3.614], [5.294, 3.557, 8.764], [9.53, 0.012, 0.615], [0.833, 6.384, 7.488]], "Sn": [[7.477, 7.845, 7.46], [3.709, 9.024, 10.818], [6.788, 4.957, 8.528], [1.753, 3.873, 3.384]]}}, "structure_relaxed_by_dft": {"cubic_cell_side_angstrom": 10.894, "positions_angstrom": {"Al": [[3.397, 8.921, 5.048], [4.646, 2.335, 7.64], [4.122, 7.109, 7.768], [6.293, 10.753, 8.908]], "In": [[9.038, 1.684, 9.564], [6.603, 6.771, 1.147], [10.556, 1.508, 1.719], [1.041, 8.858, 2.714], [2.856, 1.182, 1.725], [8.272, 4.066, 0.38], [9.673, 10.012, 7.877], [7.886, 5.408, 5.021], [10.008, 4.921, 8.21], [4.087, 1.262, 4.739], [8.39, 8.633, 4.598], [0.382, 9.945, 10.767], [2.144, 4.372, 7.543], [7.629, 1.355, 3.345], [10.445, 6.095, 2.411], [10.052, 2.995, 5.069], [0.225, 10.773, 4.94], [0.281, 6.23, 5.457], [4.85, 4.853, 5.369], [7.311, 1.234, 6.303], [9.432, 7.198, 10.395], [4.413, 4.29, 10.52], [5.394, 9.305, 2.911], [0.979, 4.074, 10.781], [5.833, 0.934, 0.696], [1.597, 8.412, 8.173], [1.112, 1.302, 7.839], [5.421, 3.685, 2.509], [3.239, 6.563, 2.337], [8.503, 9.364, 1.55]], "O": [[5.47, 1.77, 3.314], [1.458, 2.669, 1.399], [0.488, 3.353, 8.467], [10.602, 4.039, 3.28], [4.982, 8.049, 1.148], [10.084, 9.487, 3.663], [3.328, 7.567, 9.271], [4.384, 2.501, 0.795], [1.191, 6.94, 3.69], [4.055, 7.811, 3.834], [2.33, 8.149, 1.203], [7.434, 9.632, 8.203], [6.654, 4.726, 6.574], [0.467, 1.658, 5.897], [0.756, 10.096, 7.019], [6.532, 5.154, 10.493], [5.054, 10.256, 9.976], [10.427, 5.444, 10.214], [1.538, 5.244, 1.729], [6.268, 5.074, 3.812], [7.245, 8.167, 2.831], [1.404, 4.358, 5.398], [2.426, 1.916, 3.687], [9.415, 6.633, 4.225], [4.762, 2.787, 5.94], [10.358, 8.107, 1.283], [7.125, 1.006, 9.955], [1.139, 10.804, 1.674], [7.717, 8.187, 10.868], [7.205, 2.736, 1.594], [8.934, 1.062, 7.525], [5.68, 0.892, 7.582], [2.618, 4.619, 9.661], [9.957, 2.844, 0.223], [6.93, 10.701, 2.056], [8.58, 5.818, 1.402], [4.773, 5.394, 1.377], [10.786, 0.559, 9.311], [7.623, 10.674, 4.873], [7.927, 2.743, 4.984], [8.342, 3.7, 9.043], [2.193, 9.912, 9.751], [3.319, 8.305, 6.702], [4.161, 10.541, 1.52], [8.391, 6.366, 8.497], [5.818, 6.914, 8.223], [9.821, 1.346, 3.596], [4.627, 10.196, 4.786], [10.551, 8.598, 9.261], [6.947, 7.37, 5.586], [9.243, 8.435, 6.576], [1.97, 9.752, 4.399], [3.768, 5.562, 6.979], [2.928, 2.236, 7.822], [9.615, 4.772, 6.164], [3.607, 4.599, 3.606], [5.28, 3.543, 8.743], [9.487, 0.027, 0.61], [0.838, 6.369, 7.474]], "Sn": [[7.46, 7.815, 7.433], [3.696, 8.997, 10.792], [6.766, 4.942, 8.506], [1.746, 3.855, 3.374]]}}, "run_times": ["melt and quench on the learned potential PET-MAD-S 1.6 (with VASP's single points, to correct its pressure), 6 runs (97 to 100 atoms): 2,681 to 5,003 s each on 16 vCPUs (AMD EPYC, Intel Xeon).", "r²SCAN+rVV10 relaxation in VASP, 6 runs (97 to 100 atoms): 737 to 2,602 s each on 16 vCPUs (AMD EPYC, Intel Xeon).", "r²SCAN response to a field in VASP, 4 runs (97 to 100 atoms): 2,887 to 3,553 s each on 16 vCPUs (AMD EPYC).", "r²SCAN+rVV10 force constants in VASP, 4 runs (97 to 100 atoms): 1,114 to 1,344 s each on 16 vCPUs (AMD EPYC).", "r²SCAN+rVV10 elastic constants in VASP, 5 runs (97 atoms): 1,244 to 2,326 s each on 16 vCPUs (AMD EPYC, Intel Xeon).", "HSE06 levels in VASP, 4 runs (97 to 100 atoms): 232 to 272 s each on 16 vCPUs (AMD EPYC).", "r²SCAN optical spectrum in VASP, 4 runs (97 to 100 atoms): 1,244 to 1,932 s each on 16 vCPUs (AMD EPYC, Intel Xeon).", "r²SCAN+rVV10 elastic constants in VASP, with no result: 2,047 s on 16 vCPUs (AMD EPYC)."]}